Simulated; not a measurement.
{"step": "SiH2Cl2* → SiH2Cl* + Cl*", "face": "NbSi₂(10-12)", "about": "Part of a network of reactions for the thermal atomic layer deposition of NbSi2 on itself. The slab was cut from the crystal at rev-vdW-DF2's lattice (a = 4.810, c = 6.607 Å), and is 7.6 Å thick, with its lowest 52% of atoms held and Si outermost. In rev-vdW-DF2 it had the lowest surface energy, by only 1 to 3%, of 24 endings of 6 low-index faces that aren't polar, each in its smallest cell, at chemical potentials midway between those of the film's equilibria with its two neighbouring solids. In rev-vdW-DF2's tests of this slab with Cl, CO and an adatom, a finer k-mesh than the energies' moved an energy of adsorption by up to 0.006 eV (0.5%), a wider cell (where the site was the same) by 0.01 eV (1.0%), and more held layers by 0.03 eV (2.5%), where the percentages are of those energies' mean size.", "method": "Plane-wave PAW DFT in our DFT code. rev-vdW-DF2 made the structures and vibrations, from starts that learned potentials proposed, and r²SCAN+rVV10, optB88-vdW and RPBE are single points on those structures. optB88-vdW is close kin to rev-vdW-DF2, so their agreement shows little, and RPBE has no dispersion, so it binds large fragments too weakly. A star marks what is adsorbed. Each fragment is alone in its cell on a clean face, where a film that grows is crowded and rough. Energies are electronic, with no zero-point energy unless they say so. The slab is Nb27Si60, with its lowest 45 atoms held, in a cell of 1.53 nm² by 25 Å, with a dipole correction. Its k-mesh is 2×2 shifted for structures and 3×3 shifted for energies, which are extrapolated from a Gaussian smearing of 0.2 eV. Each energy had a search for lower electronic states. rev-vdW-DF2's also tested for a magnet, and the other methods have spin only where it found one. Wavenumbers are with the slab held still, so by the reduced mass the stretch of a bond to one of its atoms is too low, by up to about half where that atom is much the lighter. Reactants and products are each at their lowest found, and apart, from runs that aren't among those timed here. For a metal complex that any cycle doses, a whole silane, H2, O2, O3 and N2O, that is only among the forms in which it lands from the gas. Free molecules and solids were relaxed in rev-vdW-DF2 too, in cells and meshes of their own, and each method has one cutoff for them and the slab. Atoms count as bonded within 1.22 times the sum of their covalent radii plus 0.1 Å, and hollows of different stacking aren't told apart.", "search": "The learned potential PET-MAD began 18 scans and 40 guesses with the bonds half made, and refined the lowest, which it also tried at 24 other places. Another learned potential climbed from 32 copies of the lowest tops. DFT tried 3 of the lowest paths, and a lower one may exist. Moves between sites and conformers are taken to be faster than the step. One calculator jumped between all these structures, which is the likely cause of any warning on its trajectory's energy.", "known_errors": ["Against 15 barriers of small molecules on Ru, Rh, Ir and NiAl, derived from measurements (three are those of functionals that match molecular beams, one of them RPBE), the mean absolute error was 0.41 eV (46% of the mean size) in rev-vdW-DF2, 0.50 (55%) in r²SCAN+rVV10, 0.35 (39%) in optB88-vdW and 0.16 (18%) in RPBE. On average rev-vdW-DF2 put the 7 from the gas 0.56 eV (77%) too low, the 5 splittings on the surface 0.29 eV (31%) too low and the 3 recombinations 0.28 eV (22%) too high. In rev-vdW-DF2, 29 differences between them of over 0.2 eV (0.87 on average) were 58% off, and 86% had the right sign. So rev-vdW-DF2 missed our pass mark (0.2 eV and 25%, with differences under 50% off and 85% right in sign). RPBE met it. Trends between faces are barely tested. No measured case had a halogen, a precursor or a large ligand, or was on Mo or a silicide.", "A random 162 steps were searched again on PET-MAD alone, about three times as hard and from another seed. In rev-vdW-DF2 its top was over 0.1 eV lower (about 14% of a typical barrier) in 24, and that much higher in 11. Only 10 of the lower ones were converged saddles that lead to the products, and those were at most 0.5 eV lower.", "As a test of the program alone, VASP made r²SCAN+rVV10 single points on the same structures for 1099 steps of smaller fragments without spin. Its barriers differed from our DFT code's by a mean 0.004 eV (0.6% of their mean size), and by at most 0.03."], "outcome": "The top is a saddle that was converged on DFT's forces, with a negative curvature along its mode. DFT relaxations from its two sides gave the structures before and after it. Those could stop at 0.05 eV/Å, so either may be a shelf and no true minimum.", "top_above_the_reactants_eV": {"r²SCAN+rVV10": 0.19, "optB88-vdW": 0.26}, "top_above_the_free_molecule_eV": {"r²SCAN+rVV10": -0.74, "optB88-vdW": -0.53, "RPBE": 0.18, "signs": "differ, but only by RPBE's"}, "reaction_energy_eV": {"rev-vdW-DF2": -0.71, "r²SCAN+rVV10": -0.79, "optB88-vdW": -0.64, "RPBE": -0.6, "range": "0.19 eV, 28% of their mean size (0.15 eV without RPBE)", "signs": "agree"}, "rates": {"about": "By transition-state theory, at kT/h over the highest in free energy of the top and the two sides, with no tunnelling, diffusion or count of equivalent paths. Where two fragments meet, a constant is per site, and is to be multiplied by both coverages. The adsorbate's atoms vibrate harmonically on a rigid slab, with imaginary modes and those under 50 cm⁻¹ raised to that, which understates the entropy of what is loosely bound.", "°C": [200, 300, 400], "forward": {"rev-vdW-DF2_zero_point_change_to_the_top_eV": -0.02, "rev-vdW-DF2_prefactor_over_the_top_at_300_°C_per_s": "2.4e+12", "log10_rate_constant_per_s": {"rev-vdW-DF2": [10.3, 10.7, 10.9], "r²SCAN+rVV10": [10.5, 10.8, 11.1], "optB88-vdW": [9.8, 10.3, 10.6], "RPBE": [10.4, 10.7, 11.0], "range": [0.7, 0.5, 0.5], "range_without_RPBE": [0.7, 0.5, 0.5]}}, "backward": {"rev-vdW-DF2_zero_point_change_to_the_top_eV": -0.01, "rev-vdW-DF2_prefactor_over_the_top_at_300_°C_per_s": "6.4e+12", "log10_rate_constant_per_s": {"rev-vdW-DF2": [3.1, 4.8, 6.0], "r²SCAN+rVV10": [2.4, 4.2, 5.5], "optB88-vdW": [3.4, 5.1, 6.2], "RPBE": [4.3, 5.8, 6.9], "range": [1.9, 1.6, 1.4], "range_without_RPBE": [1.0, 0.9, 0.7]}}, "from_the_gas": {"about": "Of an ideal gas that is trapped at every collision, and then either leaves or takes this step, on 15 sites a nm².", "collisions_per_site_and_s_at_10_Pa": [8000.0, 7300.0, 6700.0], "log10_chance_per_collision": {"rev-vdW-DF2": [0.0, 0.0, 0.0], "r²SCAN+rVV10": [0.0, 0.0, 0.0], "optB88-vdW": [0.0, -0.2, -0.5], "RPBE": [-6.5, -6.1, -5.8], "range": [6.5, 6.1, 5.8], "range_without_RPBE": [0.0, 0.2, 0.5]}}}, "in_rev-vdW-DF2": {"apart": {"SiH2Cl2*": "Si to 2 Nb and 1 Si; H to 1 Nb (×2)", "Cl*": "Cl to 1 Nb and 1 Si", "SiH2Cl*": "Si to 2 Nb and 2 Si; H to 1 Nb (×2)"}, "along_the_path": {"before": {"eV_against_the_top_on_the_structures_mesh": -0.2, "parting_Cl1–Si2_Å": 2.12, "bonded": "Si to 2 Nb and 1 Si; H to 1 Nb (×2)"}, "top": {"eV_against_the_top_on_the_structures_mesh": 0.0, "parting_Cl1–Si2_Å": 2.58, "bonded": "Cl to 1 Si; Si to 2 Nb and 1 Si; H to 1 Nb (×2)"}, "after": {"eV_against_the_top_on_the_structures_mesh": -0.82, "parting_Cl1–Si2_Å": 4.21, "bonded": "Cl to 1 Nb and 1 Si; Si to 2 Nb and 2 Si; H to 1 Nb (×2)"}}, "at_the_top": {"bonds_to_the_slab_Å": {"Cl1–Si(s)": [2.26], "Si2–Nb(s)": [2.56, 2.58], "Si2–Si(s)": [2.68], "H3–Nb(s)": [1.92], "H4–Nb(s)": [1.91]}, "own_bonds_Å": {"Cl1–Si2": 2.58, "Si2–H3": 1.68, "Si2–H4": 1.72, "Si2–Cl5": 2.06}, "bader_charge_e": -0.94, "bader_charges_e": {"Cl1": -0.68, "Si2": 1.5, "H3": -0.55, "H4": -0.49, "Cl5": -0.72}, "work_function_eV": {"clean": 4.98, "with_it": 4.97}, "d_band_centre_of_the_bonded_atoms_when_clean_eV": 0.62, "largest_move_of_a_slab_atom_Å": 0.14, "wavenumbers_cm-1": "127i 69 80 89 146 205 217 253 549 590 608 936 1165 1410 1433", "structure_Å": "Cl1 0.00 0.00 2.21; Si2 -1.98 -1.21 1.10; H3 -0.81 -2.40 1.25; H4 -2.36 0.44 0.81; Cl5 -3.00 -1.48 2.87; Si(s) 0.28 -0.29 -0.01; Nb(s) -2.19 0.14 -1.07; Nb(s) -0.82 -2.71 -0.65"}}, "run_times": ["a search for a fragment's poses with the learned potential PET-MAD (92 atoms): 770 s on 16 vCPUs (AMD EPYC).", "a search for a step's saddles with the learned potential PET-MAD (92 atoms): 513 s on 16 vCPUs (AMD EPYC).", "rev-vdW-DF2 search for a saddle and its ends in our DFT code, with the learned potential PET-MAD choosing the steps (92 atoms): 3,082 s on 16 vCPUs (AMD EPYC).", "rev-vdW-DF2 relaxation of a slab in our DFT code (87 atoms): 33 s on 16 vCPUs (AMD EPYC).", "rev-vdW-DF2 single point on a slab in our DFT code, with a search for lower electronic states, 3 runs (87 to 92 atoms): 16 to 264 s each on 16 vCPUs (AMD EPYC).", "r²SCAN+rVV10 single point on a slab in our DFT code, with a search for lower electronic states, 2 runs (87 to 92 atoms): 89 to 197 s each on 16 vCPUs (AMD EPYC).", "optB88-vdW single point on a slab in our DFT code, with a search for lower electronic states, 2 runs (87 to 92 atoms): 48 to 68 s each on 16 vCPUs (AMD EPYC).", "RPBE single point on a slab in our DFT code, with a search for lower electronic states, 2 runs (87 to 92 atoms): 24 to 53 s each on 16 vCPUs (AMD EPYC).", "searches for saddles and their ends with a learned potential, and not DFT (92 atoms): 15 s on one shared H100.", "rev-vdW-DF2 force constants of an adsorbate by finite differences in our DFT code (92 atoms): 532 s on 16 vCPUs (AMD EPYC)."]}